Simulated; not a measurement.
{"formula": "BaAg2SnS4", "space_group": "I222", "property": "the gap's shift by zero-point motion and by warming, and its slope", "method": {"name": "the gap with temperature, starting from the crystal as relaxed in r²SCAN", "program": "VASP 6.6.1; our DFT code; the learned potential PET-OMAD; the learned potential PET-MAD", "settings": {"functional": "r2SCAN"}, "run_in": "r²SCAN", "by_quantity": ["band gap: r²SCAN's gap plus its shift to 300 K, by r²SCAN's harmonic phonons, and in part a learned potential's expansion of a structure that it relaxed and DFT didn't", "slope of the gap with temperature, zero-point shift of the gap: r²SCAN's harmonic phonons, and in part a learned potential's expansion of a structure that it relaxed and DFT didn't"], "in_general": "Second-order perturbation theory (Allen, Heine and Cardona, non-adiabatic) shifts the ground state's band edges by PBEsol's or r²SCAN's harmonic phonons, corrected for long polar waves. Thermal expansion comes from a learned potential, which relaxes the crystal itself, and its effect from the ground state's method. Anharmonicity, spin–orbit coupling and excitons are omitted. PBE's zero-point shifts mostly lie within 25% of measured ones (Miglio and others, 2020), and slopes are usually too gentle. A run that names no functional takes r²SCAN where the tool allows that for the crystal, and otherwise PBEsol. In our tests on 15 crystals, r²SCAN's zero-point shifts were 40% over measured ones at the median. PBEsol's shifts are ABINIT's or Quantum ESPRESSO 7.5's, with our own pseudopotentials. r²SCAN's are VASP's, from displaced supercells. Our scripts join the sums and work out α, the expansion, supercells' force constants and, outside ABINIT, the longest waves."}, "caution": "Some of these results are doubtful; see the notes after them.", "values": {"zero-point_shift_of_the_gap_with_r²SCAN's_phonons_in_meV": -96, "shift_of_the_gap_at_300_K_from_the_static_crystal's_with_r²SCAN's_phonons_in_meV": -135, "change_of_the_gap_with_temperature_near_300_K_with_r²SCAN's_phonons_in_meV/K": -0.243, "change_of_the_gap_with_temperature_near_300_K_at_a_fixed_lattice_with_r²SCAN's_phonons_in_meV/K": -0.31, "zero-point_shift_of_the_gap_at_a_fixed_lattice_with_r²SCAN's_phonons_in_meV": -96, "shift_of_the_gap_at_300_K_at_a_fixed_lattice_with_r²SCAN's_phonons_in_meV": -154, "band_gap_at_300_K_with_r²SCAN's_phonons_in_eV": 0.68, "Fröhlich_coupling_α_of_the_more_strongly_coupled_carrier_with_r²SCAN's_phonons": 1.5}, "structure": {"cell": {"a": 6.862, "b": 7.232, "c": 8.188}, "sites": [["Ag", "4i", 0, 0, 0.3134], ["Ba", "2b", 0.5, 0, 0], ["Sn", "2d", 0, 0.5, 0], ["S", "8k", 0.2031, 0.3088, 0.1701]], "relaxed_in": "r²SCAN", "starting_structure": "a measured one from the Crystallography Open Database"}, "notes_on_the_results": {"notes": ["The gap with temperature, by the non-adiabatic theory of Allen, Heine and Cardona in VASP, with r²SCAN's electrons and harmonic phonons in the ground state's own cell. Between the ground state's band edges this calculation has a gap of 0.82 eV.", "At a fixed lattice, zero-point motion moves the valence edge (at the zone-boundary point k = (0, 0, 1)) by +27 meV and the conduction edge (at Γ) by −68, and so the gap by −96. At 300 K these are −16, −170 and −154 meV.", "For comparison, the long-range field of polar phonons alone would bind a hole by 33 meV (α = 1.5, with ⟨√m⟩² = 0.48 electron masses), and an electron by 27 meV (α = 1.3, with ⟨√m⟩² = 0.32 electron masses). That is Fröhlich's αħω, with ε∞ = 6.0, ε₀ = 12.1 and a mean polar phonon of 22 meV. The Born charges and ε∞ are by perturbation theory in our DFT code, with r²SCAN.", "The phonons' mean energy is 19 meV. The atoms' root mean square displacements along one axis at 0 and 300 K are, in pm: S 5.7 and 11.9; Ag 5.4 and 16.6; Sn 4.0 and 10.5; Ba 4.4 and 12.2.", "The thermal expansion is by the quasi-harmonic approximation to first order, in the learned potential PET-OMAD, on a structure that the potential relaxed and DFT didn't. Put on the ground state's own cell, it changes the volume by +0.32% at 0 K and +1.23% at 300 K, by which temperature it has changed a by +0.27%, b by +0.57% and c by +0.39%. In r²SCAN that moves the gap by 0 and +19 meV, with a slope of +0.068 meV/K near 300 K. A second learned potential, PET-MAD, gives its own expansion, likewise of a structure that it relaxed, by which the gap in r²SCAN moves by +4 and +34 meV, with a slope of +0.115 meV/K. Such potentials' expansions are typically 10 to 20% off measurement, and they often err on which axis expands more.", "In all, the gap lies −96 meV from the static crystal's at 0 K, and −135 meV at 300 K. Near 300 K it changes by −0.243 meV/K: −0.310 by vibrations and +0.068 by expansion. With r²SCAN's static gap of 0.82 eV, that leaves 0.68 eV at 300 K.", "The phonons were calculated in one supercell, of 64 atoms and with one wave vector for its electrons, and interpolated to a mesh of 12×12×12, with a correction for longer polar waves. Halving that mesh moves the shifts at 0 and 300 K by 32 and 11 meV, and the slope by 0.10 meV/K, so they are rough. The sum's broadening, of 20 meV, makes the polar phonons' part of the slope a tenth or two too steep. The interpolation has the atoms' dipoles but not their quadrupoles, which overstates the piezoelectric coupling to sound, and can steepen the gap's fall by a few hundredths of a meV/K."], "on_the_method": {"caveats": ["The phonons were calculated in one supercell, of 64 atoms and with one wave vector for its electrons, and interpolated to a mesh of 12×12×12, with a correction for longer polar waves. Halving that mesh moves the shifts at 0 and 300 K by 32 and 11 meV, and the slope by 0.10 meV/K, so they are rough.", "A second learned potential, PET-MAD, gives its own expansion, likewise of a structure that it relaxed, by which the gap in r²SCAN moves by +4 and +34 meV, with a slope of +0.115 meV/K. Such potentials' expansions are typically 10 to 20% off measurement, and they often err on which axis expands more."]}}, "run_times": {"this_calculation": ["Our DFT code, r²SCAN single point, 8 runs (8 atoms): from 8 s to 13 s (both of those: 192 k-points) on 4 vCPUs, summing to 82 s.", "Our DFT code, r²SCAN DFPT permittivity and Born charges with their ground state (8 atoms, 5×5×5 k-mesh, 5×5×5 k-mesh for the density and further k-points of its own for the field's response): 17 s on 16 vCPUs (AMD EPYC).", "The learned potential PET-OMAD, relaxation, and quasi-harmonic phonons in supercells (8-atom unit cell): 1.8 min on 4 vCPUs (Intel Xeon).", "Our DFT code, r²SCAN single point with band energies, 7 runs (8 atoms, bands at 37 k-points): from 11 s (5×5×5 k-mesh) to 14 s (108 k-points) on 4 vCPUs, summing to 89 s.", "The learned potential PET-MAD, relaxation, and quasi-harmonic phonons in supercells (8-atom unit cell): 2.2 min on 4 vCPUs (Intel Xeon)."]}}